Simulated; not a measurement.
{"series": "the reactions of one O vacancy (at O149, a vacancy of O) in a stack of orthorhombic HfO₂(100) on amorphous SiO₂, by the reagent", "what_changes": "the reagent", "about": "These values are gathered from the members' own records, and the series may have further members that aren't given here. A pair of members is compared in the methods that have both. The methods disagree on it if two put it in opposite orders, each by more than any stated margin, and it's otherwise too close to tell if one is within that margin. Signs are counted likewise. A percentage is null where the mean size is within the margin. Agreement between methods doesn't show that they're right.", "quantities": [{"quantity": "the barrier from the start, in eV", "methods_and_checks": [{"for": ["H that leaves"], "about": "Plane-wave PAW DFT, with waves that fade out about a cutoff of 510 eV and end at 561, the one k-point (¼, ¼, ¼) and 0.01 eV of Gaussian smearing. A learned potential proposed each route, and r²SCAN and HSE06 each relaxed its ends and its elastic band, unless a member's note says otherwise. The other hybrids are single points on HSE06's path, and the other functionals on r²SCAN's. Each member has its own lowest route, so the partner atoms can differ, as well as what the series changes. A route has a start and an end. Each is this route's own local minimum, with the reactants or the products side by side, and their lowest form can lie well under it. Against 10 measured activation energies of H₂'s reaction with dangling bonds and of the H's loss, with zero-point terms, HSE06 was 0.35 eV off on average (16% of their size). That missed our marks, but beat predicting no change between like cases. The others' mean misses were: HISS 0.36 eV (17%), r²SCAN 0.39 eV (18%). At the Si and Ge of a channel, its barriers counted from H₂ in the gas were on average 0.33 eV too low (21%), and its energies to free an H atom 0.48 eV too high (18%). Some of the measured barriers count from H₂ dissolved in the oxide, which could move that first error by 0.1 eV (6%) either way. Those are all in Si, SiGe, SiC or SiO₂, and no other material's, passivant's or step's energy was checked."}, {"for": ["H₂", "H₂O", "an H atom"], "about": "Plane-wave PAW DFT, with waves that fade out about a cutoff of 510 eV and end at 561, the one k-point (¼, ¼, ¼) and 0.01 eV of Gaussian smearing. A learned potential proposed each route, and r²SCAN and HSE06 each relaxed its ends and its elastic band, unless a member's note says otherwise. The other hybrids are single points on HSE06's path, and the other functionals on r²SCAN's. Each member has its own lowest route, so the partner atoms can differ, as well as what the series changes. A route has a start and an end. Each is this route's own local minimum, with the reactants or the products side by side, and their lowest form can lie well under it. A site alone was relaxed once from the clean stack's structure, with no search for lower forms. Against 10 measured activation energies of H₂'s reaction with dangling bonds and of the H's loss, with zero-point terms, HSE06 was 0.35 eV off on average (16% of their size). That missed our marks, but beat predicting no change between like cases. The others' mean misses were: HISS 0.36 eV (17%), r²SCAN 0.39 eV (18%). At the Si and Ge of a channel, its barriers counted from H₂ in the gas were on average 0.33 eV too low (21%), and its energies to free an H atom 0.48 eV too high (18%). Some of the measured barriers count from H₂ dissolved in the oxide, which could move that first error by 0.1 eV (6%) either way. Those are all in Si, SiGe, SiC or SiO₂, and no other material's, passivant's or step's energy was checked."}], "members": [{"member": "H that leaves", "note": "The step is Si–H–Si → Si–Si + H on a nearby anion, in a cell of charge +1. In r²SCAN an atom over 5 Å away moves by over 0.4 Å between the ends, so the energies may include a change in the stack itself. The two paths differ in whether O211–H262 changes, so some of the functionals' spread may come from that. HSE06's end relaxed to another structure than r²SCAN's, with an atom over 0.7 Å away, so their reaction energies and the barriers from there can't be compared.", "HSE06": 1.47, "HISS": 1.66, "r²SCAN": 1.53}, {"member": "H₂", "note": "The step is Si–Si + H₂ → Si–H + H–Si. In HSE06 and r²SCAN an atom over 5 Å away moves by over 0.4 Å between the ends, so the energies may include a change in the stack itself.", "HSE06": 2.11, "HISS": 2.24, "r²SCAN": 2.01, "r²SCAN+rVV10": 2.0, "RPBE": 2.14}, {"member": "H₂O", "note": "The step is Si–Si + H₂O → Si–OH + H–Si. The two functionals' paths differ, so only the values on HSE06's are given here. In HSE06 and r²SCAN an atom over 5 Å away moves by over 0.4 Å between the ends, so the energies may include a change in the stack itself. In r²SCAN another route's end, with the products placed otherwise, lies 0.09 eV under this one's, so the barrier from there is that much higher. HSE06's start relaxed to another structure than r²SCAN's, with an atom over 0.7 Å away, so their reaction energies and the barriers from there can't be compared.", "HSE06": 1.41, "HISS": 1.57}, {"member": "an H atom", "note": "The step is Si–Si + a free H atom → Si• + H–Si, or a bridge of H. In HSE06 and r²SCAN the program warned that an end may lie above its minimum, which would make the barrier from it too low. In HSE06 and r²SCAN an atom over 5 Å away moves by over 0.4 Å between the ends, so the energies may include a change in the stack itself. In HSE06 the path from the start has to climb at least 0.29 eV out of a well past the top, which is more than its barrier. So no rate is given that way. In HSE06 the path passes a well of at least 0.29 eV, so it is more than one step, and only one of its tops was climbed. In HSE06 the path dips at least 0.07 eV under its end on that side of the top, so the barrier from that dip is higher. In r²SCAN the start lies under 0.03 eV below the top, and so is hardly a minimum.", "HSE06": 0.05, "HISS": 0.06, "LC-ωPBE": 0.06, "r²SCAN": 0.0, "r²SCAN+rVV10": 0.0, "RPBE": 0.04}], "agreement": {"margin": 0.05, "all methods": {"on_each_member's_sign": {"agree": 3, "disagree": 0, "too_close_to_tell": 1}, "on_each_pair's_order": {"agree": 6, "disagree": 0}}, "HISS against HSE06": {"on_each_member's_sign": {"agree": 3, "disagree": 0, "too_close_to_tell": 1}, "on_each_pair's_order": {"agree": 6, "disagree": 0}, "mean_difference": 0.123, "mean_absolute_difference_as_percent_of_the_mean_size": 9.7, "mean_absolute_difference_in_changes_between_members_as_percent_of_their_mean_size": 9.1}, "r²SCAN against HSE06": {"on_each_member's_sign": {"agree": 2, "disagree": 0, "too_close_to_tell": 1}, "on_each_pair's_order": {"agree": 3, "disagree": 0}, "mean_difference": -0.03, "mean_absolute_difference_as_percent_of_the_mean_size": 5.8, "mean_absolute_difference_in_changes_between_members_as_percent_of_their_mean_size": 7.8}, "r²SCAN+rVV10 against HSE06": {"on_each_member's_sign": {"agree": 1, "disagree": 0, "too_close_to_tell": 1}, "on_each_pair's_order": {"agree": 1, "disagree": 0}, "mean_difference": -0.08, "mean_absolute_difference_as_percent_of_the_mean_size": 7.4, "mean_absolute_difference_in_changes_between_members_as_percent_of_their_mean_size": 2.9}, "RPBE against HSE06": {"on_each_member's_sign": {"agree": 1, "disagree": 0, "too_close_to_tell": 1}, "on_each_pair's_order": {"agree": 1, "disagree": 0}, "mean_difference": 0.01, "mean_absolute_difference_as_percent_of_the_mean_size": 1.9, "mean_absolute_difference_in_changes_between_members_as_percent_of_their_mean_size": 1.9}}}, {"quantity": "the reverse barrier, in eV", "methods_and_checks": [{"for": ["H that leaves"], "about": "Plane-wave PAW DFT, with waves that fade out about a cutoff of 510 eV and end at 561, the one k-point (¼, ¼, ¼) and 0.01 eV of Gaussian smearing. A learned potential proposed each route, and r²SCAN and HSE06 each relaxed its ends and its elastic band, unless a member's note says otherwise. The other hybrids are single points on HSE06's path, and the other functionals on r²SCAN's. Each member has its own lowest route, so the partner atoms can differ, as well as what the series changes. A route has a start and an end. Each is this route's own local minimum, with the reactants or the products side by side, and their lowest form can lie well under it. Against 10 measured activation energies of H₂'s reaction with dangling bonds and of the H's loss, with zero-point terms, HSE06 was 0.35 eV off on average (16% of their size). That missed our marks, but beat predicting no change between like cases. The others' mean misses were: HISS 0.36 eV (17%), r²SCAN 0.39 eV (18%). At the Si and Ge of a channel, its barriers counted from H₂ in the gas were on average 0.33 eV too low (21%), and its energies to free an H atom 0.48 eV too high (18%). Some of the measured barriers count from H₂ dissolved in the oxide, which could move that first error by 0.1 eV (6%) either way. Those are all in Si, SiGe, SiC or SiO₂, and no other material's, passivant's or step's energy was checked."}, {"for": ["H₂", "H₂O", "an H atom"], "about": "Plane-wave PAW DFT, with waves that fade out about a cutoff of 510 eV and end at 561, the one k-point (¼, ¼, ¼) and 0.01 eV of Gaussian smearing. A learned potential proposed each route, and r²SCAN and HSE06 each relaxed its ends and its elastic band, unless a member's note says otherwise. The other hybrids are single points on HSE06's path, and the other functionals on r²SCAN's. Each member has its own lowest route, so the partner atoms can differ, as well as what the series changes. A route has a start and an end. Each is this route's own local minimum, with the reactants or the products side by side, and their lowest form can lie well under it. A site alone was relaxed once from the clean stack's structure, with no search for lower forms. Against 10 measured activation energies of H₂'s reaction with dangling bonds and of the H's loss, with zero-point terms, HSE06 was 0.35 eV off on average (16% of their size). That missed our marks, but beat predicting no change between like cases. The others' mean misses were: HISS 0.36 eV (17%), r²SCAN 0.39 eV (18%). At the Si and Ge of a channel, its barriers counted from H₂ in the gas were on average 0.33 eV too low (21%), and its energies to free an H atom 0.48 eV too high (18%). Some of the measured barriers count from H₂ dissolved in the oxide, which could move that first error by 0.1 eV (6%) either way. Those are all in Si, SiGe, SiC or SiO₂, and no other material's, passivant's or step's energy was checked."}], "members": [{"member": "H that leaves", "note": "The step is Si–H–Si → Si–Si + H on a nearby anion, in a cell of charge +1. The two functionals' paths differ, so only the values on HSE06's are given here. In r²SCAN an atom over 5 Å away moves by over 0.4 Å between the ends, so the energies may include a change in the stack itself. The two paths differ in whether O211–H262 changes, so some of the functionals' spread may come from that. HSE06's end relaxed to another structure than r²SCAN's, with an atom over 0.7 Å away, so their reaction energies and the barriers from there can't be compared.", "HSE06": 0.55, "HISS": 0.61}, {"member": "H₂", "note": "The step is Si–Si + H₂ → Si–H + H–Si. In HSE06 and r²SCAN an atom over 5 Å away moves by over 0.4 Å between the ends, so the energies may include a change in the stack itself.", "HSE06": 2.81, "HISS": 3.02, "r²SCAN": 2.83, "r²SCAN+rVV10": 2.84, "RPBE": 2.77}, {"member": "H₂O", "note": "The step is Si–Si + H₂O → Si–OH + H–Si. In HSE06 and r²SCAN an atom over 5 Å away moves by over 0.4 Å between the ends, so the energies may include a change in the stack itself. In r²SCAN another route's end, with the products placed otherwise, lies 0.09 eV under this one's, so the barrier from there is that much higher. HSE06's start relaxed to another structure than r²SCAN's, with an atom over 0.7 Å away, so their reaction energies and the barriers from there can't be compared.", "HSE06": 2.41, "HISS": 2.66, "r²SCAN": 2.54, "r²SCAN+rVV10": 2.52, "RPBE": 2.28}, {"member": "an H atom", "note": "The step is Si–Si + a free H atom → Si• + H–Si, or a bridge of H. In HSE06 and r²SCAN the program warned that an end may lie above its minimum, which would make the barrier from it too low. In HSE06 and r²SCAN an atom over 5 Å away moves by over 0.4 Å between the ends, so the energies may include a change in the stack itself. In HSE06 the path from the start has to climb at least 0.29 eV out of a well past the top, which is more than its barrier. So no rate is given that way. In HSE06 the path passes a well of at least 0.29 eV, so it is more than one step, and only one of its tops was climbed. In HSE06 the path dips at least 0.07 eV under its end on that side of the top, so the barrier from that dip is higher. In r²SCAN the start lies under 0.03 eV below the top, and so is hardly a minimum.", "HSE06": 1.32, "HISS": 1.32, "LC-ωPBE": 1.31, "r²SCAN": 1.44, "r²SCAN+rVV10": 1.45, "RPBE": 1.41}], "agreement": {"margin": 0.05, "all methods": {"on_each_member's_sign": {"agree": 4, "disagree": 0}, "on_each_pair's_order": {"agree": 6, "disagree": 0}}, "HISS against HSE06": {"on_each_member's_sign": {"agree": 4, "disagree": 0}, "on_each_pair's_order": {"agree": 6, "disagree": 0}, "mean_difference": 0.13, "mean_absolute_difference_as_percent_of_the_mean_size": 7.3, "mean_absolute_difference_in_changes_between_members_as_percent_of_their_mean_size": 11.4}, "r²SCAN against HSE06": {"on_each_member's_sign": {"agree": 3, "disagree": 0}, "on_each_pair's_order": {"agree": 3, "disagree": 0}, "mean_difference": 0.09, "mean_absolute_difference_as_percent_of_the_mean_size": 4.1, "mean_absolute_difference_in_changes_between_members_as_percent_of_their_mean_size": 7.4}, "r²SCAN+rVV10 against HSE06": {"on_each_member's_sign": {"agree": 3, "disagree": 0}, "on_each_pair's_order": {"agree": 3, "disagree": 0}, "mean_difference": 0.09, "mean_absolute_difference_as_percent_of_the_mean_size": 4.1, "mean_absolute_difference_in_changes_between_members_as_percent_of_their_mean_size": 6.7}, "RPBE against HSE06": {"on_each_member's_sign": {"agree": 3, "disagree": 0}, "on_each_pair's_order": {"agree": 3, "disagree": 0}, "mean_difference": -0.0267, "mean_absolute_difference_as_percent_of_the_mean_size": 4.0, "mean_absolute_difference_in_changes_between_members_as_percent_of_their_mean_size": 14.8}}}, {"quantity": "the reaction energy, in eV", "methods_and_checks": [{"for": ["H that leaves"], "about": "Plane-wave PAW DFT, with waves that fade out about a cutoff of 510 eV and end at 561, the one k-point (¼, ¼, ¼) and 0.01 eV of Gaussian smearing. A learned potential proposed each route, and r²SCAN and HSE06 each relaxed its ends and its elastic band, unless a member's note says otherwise. The other hybrids are single points on HSE06's path, and the other functionals on r²SCAN's. Each member has its own lowest route, so the partner atoms can differ, as well as what the series changes. A route has a start and an end. Each is this route's own local minimum, with the reactants or the products side by side, and their lowest form can lie well under it. Against 10 measured activation energies of H₂'s reaction with dangling bonds and of the H's loss, with zero-point terms, HSE06 was 0.35 eV off on average (16% of their size). That missed our marks, but beat predicting no change between like cases. The others' mean misses were: HISS 0.36 eV (17%), r²SCAN 0.39 eV (18%). At the Si and Ge of a channel, its barriers counted from H₂ in the gas were on average 0.33 eV too low (21%), and its energies to free an H atom 0.48 eV too high (18%). Some of the measured barriers count from H₂ dissolved in the oxide, which could move that first error by 0.1 eV (6%) either way. Those are all in Si, SiGe, SiC or SiO₂, and no other material's, passivant's or step's energy was checked."}, {"for": ["H₂", "H₂O", "an H atom"], "about": "Plane-wave PAW DFT, with waves that fade out about a cutoff of 510 eV and end at 561, the one k-point (¼, ¼, ¼) and 0.01 eV of Gaussian smearing. A learned potential proposed each route, and r²SCAN and HSE06 each relaxed its ends and its elastic band, unless a member's note says otherwise. The other hybrids are single points on HSE06's path, and the other functionals on r²SCAN's. Each member has its own lowest route, so the partner atoms can differ, as well as what the series changes. A route has a start and an end. Each is this route's own local minimum, with the reactants or the products side by side, and their lowest form can lie well under it. A site alone was relaxed once from the clean stack's structure, with no search for lower forms. Against 10 measured activation energies of H₂'s reaction with dangling bonds and of the H's loss, with zero-point terms, HSE06 was 0.35 eV off on average (16% of their size). That missed our marks, but beat predicting no change between like cases. The others' mean misses were: HISS 0.36 eV (17%), r²SCAN 0.39 eV (18%). At the Si and Ge of a channel, its barriers counted from H₂ in the gas were on average 0.33 eV too low (21%), and its energies to free an H atom 0.48 eV too high (18%). Some of the measured barriers count from H₂ dissolved in the oxide, which could move that first error by 0.1 eV (6%) either way. Those are all in Si, SiGe, SiC or SiO₂, and no other material's, passivant's or step's energy was checked."}], "members": [{"member": "H that leaves", "note": "The step is Si–H–Si → Si–Si + H on a nearby anion, in a cell of charge +1. The two functionals' paths differ, so only the values on HSE06's are given here. In r²SCAN an atom over 5 Å away moves by over 0.4 Å between the ends, so the energies may include a change in the stack itself. The two paths differ in whether O211–H262 changes, so some of the functionals' spread may come from that. HSE06's end relaxed to another structure than r²SCAN's, with an atom over 0.7 Å away, so their reaction energies and the barriers from there can't be compared.", "HSE06": 0.92, "HISS": 1.05}, {"member": "H₂", "note": "The step is Si–Si + H₂ → Si–H + H–Si. In HSE06 and r²SCAN an atom over 5 Å away moves by over 0.4 Å between the ends, so the energies may include a change in the stack itself.", "HSE06": -0.7, "HISS": -0.78, "r²SCAN": -0.82, "r²SCAN+rVV10": -0.84, "RPBE": -0.63}, {"member": "H₂O", "note": "The step is Si–Si + H₂O → Si–OH + H–Si. The two functionals' paths differ, so only the values on HSE06's are given here. In HSE06 and r²SCAN an atom over 5 Å away moves by over 0.4 Å between the ends, so the energies may include a change in the stack itself. In r²SCAN another route's end, with the products placed otherwise, lies 0.09 eV under this one's, so the barrier from there is that much higher. HSE06's start relaxed to another structure than r²SCAN's, with an atom over 0.7 Å away, so their reaction energies and the barriers from there can't be compared.", "HSE06": -0.99, "HISS": -1.09}, {"member": "an H atom", "note": "The step is Si–Si + a free H atom → Si• + H–Si, or a bridge of H. In HSE06 and r²SCAN the program warned that an end may lie above its minimum, which would make the barrier from it too low. In HSE06 and r²SCAN an atom over 5 Å away moves by over 0.4 Å between the ends, so the energies may include a change in the stack itself. In HSE06 the path from the start has to climb at least 0.29 eV out of a well past the top, which is more than its barrier. So no rate is given that way. In HSE06 the path passes a well of at least 0.29 eV, so it is more than one step, and only one of its tops was climbed. In HSE06 the path dips at least 0.07 eV under its end on that side of the top, so the barrier from that dip is higher. In r²SCAN the start lies under 0.03 eV below the top, and so is hardly a minimum.", "HSE06": -1.27, "HISS": -1.27, "LC-ωPBE": -1.25, "r²SCAN": -1.44, "r²SCAN+rVV10": -1.44, "RPBE": -1.37}], "agreement": {"margin": 0.05, "all methods": {"on_each_member's_sign": {"agree": 4, "disagree": 0}, "on_each_pair's_order": {"agree": 6, "disagree": 0}}, "HISS against HSE06": {"on_each_member's_sign": {"agree": 4, "disagree": 0}, "on_each_pair's_order": {"agree": 6, "disagree": 0}, "mean_difference": -0.0125, "mean_absolute_difference_as_percent_of_the_mean_size": 8.0, "mean_absolute_difference_in_changes_between_members_as_percent_of_their_mean_size": 11.2}, "r²SCAN against HSE06": {"on_each_member's_sign": {"agree": 2, "disagree": 0}, "on_each_pair's_order": {"agree": 1, "disagree": 0}, "mean_difference": -0.145, "mean_absolute_difference_as_percent_of_the_mean_size": 14.7, "mean_absolute_difference_in_changes_between_members_as_percent_of_their_mean_size": 8.8}, "r²SCAN+rVV10 against HSE06": {"on_each_member's_sign": {"agree": 2, "disagree": 0}, "on_each_pair's_order": {"agree": 1, "disagree": 0}, "mean_difference": -0.155, "mean_absolute_difference_as_percent_of_the_mean_size": 15.7, "mean_absolute_difference_in_changes_between_members_as_percent_of_their_mean_size": 5.3}, "RPBE against HSE06": {"on_each_member's_sign": {"agree": 2, "disagree": 0}, "on_each_pair's_order": {"agree": 1, "disagree": 0}, "mean_difference": -0.015, "mean_absolute_difference_as_percent_of_the_mean_size": 8.6, "mean_absolute_difference_in_changes_between_members_as_percent_of_their_mean_size": 29.8}}}, {"quantity": "the top's height over the separated reactants, with the site neutral, any molecule in the gas and any carrier at the band edge of orthorhombic HfO₂, in eV", "methods_and_checks": ["Plane-wave PAW DFT, with waves that fade out about a cutoff of 510 eV and end at 561, the one k-point (¼, ¼, ¼) and 0.01 eV of Gaussian smearing. A learned potential proposed each route, and r²SCAN and HSE06 each relaxed its ends and its elastic band, unless a member's note says otherwise. The other hybrids are single points on HSE06's path, and the other functionals on r²SCAN's. Each member has its own lowest route, so the partner atoms can differ, as well as what the series changes. A route has a start and an end. Each is this route's own local minimum, with the reactants or the products side by side, and their lowest form can lie well under it. A site alone was relaxed once from the clean stack's structure, with no search for lower forms. Against 10 measured activation energies of H₂'s reaction with dangling bonds and of the H's loss, with zero-point terms, HSE06 was 0.35 eV off on average (16% of their size). That missed our marks, but beat predicting no change between like cases. The others' mean misses were: HISS 0.36 eV (17%), r²SCAN 0.39 eV (18%). At the Si and Ge of a channel, its barriers counted from H₂ in the gas were on average 0.33 eV too low (21%), and its energies to free an H atom 0.48 eV too high (18%). Some of the measured barriers count from H₂ dissolved in the oxide, which could move that first error by 0.1 eV (6%) either way. Those are all in Si, SiGe, SiC or SiO₂, and no other material's, passivant's or step's energy was checked."], "members": [{"member": "H₂", "note": "The step is Si–Si + H₂ → Si–H + H–Si. In HSE06 and r²SCAN an atom over 5 Å away moves by over 0.4 Å between the ends, so the energies may include a change in the stack itself.", "HSE06": 2.15, "HISS": 2.27, "r²SCAN": 2.01, "r²SCAN+rVV10": 1.91, "RPBE": 2.31}, {"member": "H₂O", "note": "The step is Si–Si + H₂O → Si–OH + H–Si. In HSE06 and r²SCAN an atom over 5 Å away moves by over 0.4 Å between the ends, so the energies may include a change in the stack itself. In r²SCAN another route's end, with the products placed otherwise, lies 0.09 eV under this one's, so the barrier from there is that much higher. HSE06's start relaxed to another structure than r²SCAN's, with an atom over 0.7 Å away, so their reaction energies and the barriers from there can't be compared.", "HSE06": 1.2, "HISS": 1.32, "r²SCAN": 0.92, "r²SCAN+rVV10": 0.68, "RPBE": 1.37}, {"member": "an H atom", "note": "The step is Si–Si + a free H atom → Si• + H–Si, or a bridge of H. In HSE06 and r²SCAN the program warned that an end may lie above its minimum, which would make the barrier from it too low. In HSE06 and r²SCAN an atom over 5 Å away moves by over 0.4 Å between the ends, so the energies may include a change in the stack itself. In HSE06 the path from the start has to climb at least 0.29 eV out of a well past the top, which is more than its barrier. So no rate is given that way. In HSE06 the path passes a well of at least 0.29 eV, so it is more than one step, and only one of its tops was climbed. In HSE06 the path dips at least 0.07 eV under its end on that side of the top, so the barrier from that dip is higher. In r²SCAN the start lies under 0.03 eV below the top, and so is hardly a minimum.", "HSE06": 0.09, "HISS": 0.09, "LC-ωPBE": 0.11, "r²SCAN": -0.06, "r²SCAN+rVV10": -0.14, "RPBE": 0.18}], "agreement": {"margin": 0.05, "all methods": {"on_each_member's_sign": {"agree": 2, "disagree": 1}, "on_each_pair's_order": {"agree": 3, "disagree": 0}}, "HISS against HSE06": {"on_each_member's_sign": {"agree": 3, "disagree": 0}, "on_each_pair's_order": {"agree": 3, "disagree": 0}, "mean_difference": 0.08, "mean_absolute_difference_as_percent_of_the_mean_size": 7.0, "mean_absolute_difference_in_changes_between_members_as_percent_of_their_mean_size": 5.8}, "r²SCAN against HSE06": {"on_each_member's_sign": {"agree": 2, "disagree": 1}, "on_each_pair's_order": {"agree": 3, "disagree": 0}, "mean_difference": -0.19, "mean_absolute_difference_as_percent_of_the_mean_size": 16.6, "mean_absolute_difference_in_changes_between_members_as_percent_of_their_mean_size": 6.8}, "r²SCAN+rVV10 against HSE06": {"on_each_member's_sign": {"agree": 2, "disagree": 1}, "on_each_pair's_order": {"agree": 3, "disagree": 0}, "mean_difference": -0.33, "mean_absolute_difference_as_percent_of_the_mean_size": 28.8, "mean_absolute_difference_in_changes_between_members_as_percent_of_their_mean_size": 14.1}, "RPBE against HSE06": {"on_each_member's_sign": {"agree": 3, "disagree": 0}, "on_each_pair's_order": {"agree": 3, "disagree": 0}, "mean_difference": 0.14, "mean_absolute_difference_as_percent_of_the_mean_size": 12.2, "mean_absolute_difference_in_changes_between_members_as_percent_of_their_mean_size": 3.9}}}]}